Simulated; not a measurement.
{"formula": "Rb2LiVI6", "space_group": "C2/m", "property": "refractive index and optical absorption", "method": {"name": "r²SCAN+U+rVV10 by independent particles, moved to HSE06's gap, without excitons, local fields, phonons or spin–orbit coupling", "program": "dft", "known_error": "We have no test on magnets, and in our tests on 54 other crystals with direct gaps over 1.2 eV, it missed the refractive index measured below the gap by 3% on average."}, "notes": ["Spin–orbit coupling, which is left out, narrows the band gap by an estimated 0.13 eV, and may move the onsets by as much.", "HSE06 can hold up moments and open a false gap in a compound that is really a metal, as many with one d electron or a mixed valence are.", "The onsets share the error of HSE06's gap. In our tests on 44 magnetic insulators of 3d metals, HSE06 missed the measured gap, mostly an edge of absorption, by 0.7 eV on average, and was usually too wide.", "The remaining notes are on the crystal's structure and ground state.", "In our tests on five chlorides and bromides, the gap in r²SCAN with a U was up to 1.5 eV too narrow.", "With spin–orbit coupling a gap in r²SCAN+U+rVV10 is usually too narrow, so it needn't be nearer the real one than the gap without.", "r²SCAN+U+rVV10 can choose the wrong magnetic order, or give one to a crystal that really has none."], "caution": "Some of these results are doubtful; see the notes after them.", "values": {"refractive_index_at_long_wavelengths": 2.1, "electronic_permittivity": 4.4, "refractive_index_at_589_nm": 2.42, "refractive_index_at_589_nm_by_polarisation": {"at 15° from a": 2.38, "at 21° from c": 2.4, "along b": 2.49}, "birefringence_at_long_wavelengths": 0.045, "birefringence_at_589_nm": 0.11, "abbe_number": null, "onset_of_direct_absorption_at_1_per_μm_eV": 1.91, "onset_above_band_gap_eV": 0.21, "onset_of_direct_absorption_at_10_per_μm_eV": 2.12, "direct_absorption_at_589_nm_per_μm": 9.3, "efficiency_of_an_ideal_solar_cell_0.5_μm_thick_by_direct_absorption_percent": 22.0}, "structure": {"cell": {"a": 13.736, "b": 8.005, "c": 8.257, "beta": 125.86}, "sites": [["Rb", "4i", 0.2514, 0, 0.7513], ["Li", "2a", 0, 0, 0], ["V", "2d", 0, 0.5, 0.5], ["I", "4i", 0.255, 0, 0.1895], ["I", "8j", 0.0357, 0.2553, 0.2994]], "relaxed_in": "r²SCAN+U+rVV10 (U = 1 eV on V)", "starting_structure": "a calculated one from the Alexandria database"}, "ground_state": {"method": "r²SCAN+U+rVV10", "program": "dft", "energy_above_hull_meV_per_atom": 36, "magnetic_order": "antiferromagnetic", "kind_of_order_is_decided_in_this_method": false}, "notes_on_the_results": {"notes": ["Every transition is moved up by 0.88 eV, which makes the least direct gap 1.71 eV, as in HSE06. That is also its band gap.", "The transition across r²SCAN+U+rVV10's least direct gap is forbidden or nearly so: its Kane energy 2|p|²/m is under 0.01 eV. The first transition at that point whose mean Kane energy is 1 eV or more lies 2.60 eV higher.", "Some polarisation reaches 1 per μm at 1.87 eV, and at 1.99 eV all of them do, a spread of 0.12 eV. The first polarisation lies along b and the last nearly perpendicular to the ab plane, 90° apart.", "Up to 9 eV, the mean ε₂, smoothed by 0.1 eV, has peaks of 1.9 at 2.2 eV, 3.3 at 3.4 eV, 2.9 at 4.5 eV and 6.8 at 8.1 eV.", "Light of 589 nm lies above the direct gap, so the index there is the real part of a complex one, which we haven't tested and which can change fast with the wavelength. The mean index doesn't rise from 656 nm to 486, where it is 2.41 and 2.10, so it has no Abbe number.", "Sunlight (AM1.5G) offers 22.2 mA/cm² above the band gap of 1.71 eV, of which a film 500 nm thick on a mirror, with no reflection at its front, absorbs 17.0. With only the radiative loss of a perfect absorber with that gap, a film's efficiency would be 22.0%. That is as uncertain as the absorption near the edge.", "The shift exceeds the gap that it corrects, so the strength of the absorption near the edge is uncertain. Where that absorption is strong, the index is uncertain too, even at long wavelengths. In a magnet one shift for all transitions is crude, and those within an ion's own shell, which colour many such crystals, are missing. If p, d or f levels of I form a band edge, spin–orbit coupling mixes them, which can brighten a weak or forbidden transition, though not one that parity forbids, and can shrink the spread between polarisations.", "The remaining notes are on the crystal's structure and ground state.", "The magnetic order is undecided, since the lowest states are too close to rank with confidence. The spins lie 7.9 Å or more apart and hardly couple, so they would be paramagnetic at all but the lowest temperatures.", "The ground state's band edges weren't searched for again with spin–orbit coupling, so its gap with that may be too wide."]}, "run_times": {"this_property": ["HSE06 single point with band energies (20 atoms, 15 k-points, bands at 6 k-points, spin-polarised): 92 s on 32 vCPUs (Intel Xeon).", "r²SCAN+U+rVV10 single point with independent-particle optics (20 atoms, 60 k-points, 30-point k-mesh for the optics, 270 bands, k·p interpolation between the k-points, spin-polarised): 2.2 min on 16 vCPUs (AMD EPYC).", "r²SCAN+U+rVV10 single point with independent-particle optics (20 atoms, 60 k-points, 1 k-point for the optics, 44 empty bands, spin-polarised): 63 s on 16 vCPUs (AMD EPYC).", "Together these used 1.7 vCPU-hours."]}}